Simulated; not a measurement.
{"formula": "ErAsTe", "space_group": "Pnma", "property": "surface energy and band edges", "of": {"face": "(0 0 1)", "termination": "Er, with Te at 0.09 Å beneath it as cut"}, "method": {"name": "r²SCAN on a slab, with HSE06 for the band edges that are marked so", "program": "our DFT code", "known_error": "In our tests on ten faces, ionisation energies were on average 0.4 eV off in HSE06 and 0.8 in r²SCAN, and up to 1.1 and 1.7 too low (MgO), and seven faces' affinities 0.3 and 0.4 eV off on average, and up to 0.9 and 1.2; the surface energy is untested."}, "notes": ["The band edges are the crystal's own, and leave out the face's states in the gap.", "The cut breaks 13.3 Er–Te (3.09 Å) and 6.6 Er–As (3.14 Å) bonds per nm², for the two new faces together.", "The band edges leave out the 4f levels of Er, which may really lie in the gap and set the ionisation energy or the affinity.", "The slab is bare and stoichiometric. A learned potential (PET-OMat) chose its cut and starting positions, from which r²SCAN relaxed it, with its middle held. A reconstruction may have been missed.", "The values leave out spin–orbit coupling.", "The remaining notes are on the crystal's structure and ground state.", "Er is calculated as trivalent, with its 4f electrons held in the core, so their moment and levels are left out. Its PAW file is pslibrary's, regenerated with an added f projector that was set by agreement with VASP.", "The ground state's values with spin–orbit coupling are our DFT code's without it, plus the changes that VASP finds in r²SCAN, since our DFT code can't add it with our PAW files that hold 4f electrons in the core."], "caution": "The crystal's structure or ground state is in some doubt; see the notes after the results.", "structure": {"cell": {"a": 7.479, "b": 4.028, "c": 9.842}, "sites": [["Er", "4c", 0.2325, 0.25, 0.1583], ["As", "4c", 0.0969, 0.25, 0.4604], ["Te", "4c", 0.0835, 0.25, 0.851]], "relaxed_in": "r²SCAN", "starting_structure": "a measured one from the Crystallography Open Database", "slab": {"atoms": 36, "thickness_A": 29.5, "surface_cell": {"a": 4.03, "b": 7.48, "gamma": 90.0}}}, "values": {"surface_energy_J_per_m2": 0.86, "ionisation_energy_eV": 4.53, "electron_affinity_eV": 4.17, "ionisation_energy_hse06_eV": 4.62, "electron_affinity_hse06_eV": 4.07, "gap_at_face_eV": 0.23, "empty_surface_states_below_conduction_bottom_eV": 0.13, "tensile_surface_stress_averaged_over_directions_N_per_m": 0.1, "outer_atoms_move_out_from_slab_middle_A": {"Er": -0.4}}, "ground_state": {"method": "r²SCAN", "program": "our DFT code", "energy_above_hull_meV_per_atom": 0, "magnetic_order_without_4f_moments": "none"}, "notes_on_the_results": {"notes": ["The remaining notes are on the crystal's structure and ground state.", "Learned potentials relaxed some other structures of this formula and put them higher, and DFT didn't calculate them, so one may still be lower.", "The ground state's band edges weren't searched for again with spin–orbit coupling, so its gap with that may be too wide.", "Without spin–orbit coupling, a narrow gap in r²SCAN of a compound of Sb, Te, Hg or Tl can be too wide as well as too narrow."]}, "run_times": {"this_property": ["The learned potential PET-OMat, first guess at the structure, which DFT may not use (12 atoms): 14 s on 4 vCPUs (AMD EPYC).", "The learned potential PET-OMat, screening and relaxations of candidate slabs, 3 runs (at most 128 atoms): from 27 s (1 face) to 3.3 min (14 faces) on 16 vCPUs (AMD EPYC), summing to 5.1 min.", "Our DFT code, r²SCAN relaxation in a fixed cell, 6 runs (cell with vacuum): from 22 s (24 atoms, 18 k-points, 5 steps) to 21 min (72 atoms, 6 k-points, 24 steps) on 16 vCPUs (Intel Xeon), summing to 41 min.", "Our DFT code, r²SCAN relaxation in a fixed cell (120 atoms, 15 k-points, cell with vacuum, 8 steps): 17 min on 32 vCPUs (Intel Xeon).", "Our DFT code, r²SCAN single point, 12 runs: from 18 s (24 atoms, 72 k-points) to 28 min (120 atoms, 28 k-points, cell with vacuum) on 16 vCPUs, summing to 63 min.", "Our DFT code, r²SCAN single point, 6 runs: from 21 s (12 atoms, 126 k-points) to 77 s (24 atoms, 28 k-points, cell with vacuum) on 4 vCPUs (Intel Xeon), summing to 3.8 min.", "Our DFT code, r²SCAN single point (120 atoms, 28 k-points, cell with vacuum): 13 min on 32 vCPUs (Intel Xeon).", "Our DFT code, r²SCAN single point with band energies, 2 runs (36 atoms, cell with vacuum): 1.7 min (21 k-points, bands at 21 k-points) and 2.5 min (28 k-points, bands at 26 k-points) on 16 vCPUs (Intel Xeon).", "Our DFT code, r²SCAN single point with band energies (12 atoms, 72 k-points, bands at 1 k-point): 19 s on 4 vCPUs (Intel Xeon).", "Our DFT code, HSE06 single point with band energies (12 atoms, 72 k-points, bands at 5 k-points): 5.1 min on 16 vCPUs (Intel Xeon).", "Our DFT code, HSE06 single point, 2 runs (24 atoms, cell with vacuum): 12 min (12 k-points) and 12 min (8 k-points) on 16 vCPUs (Intel Xeon).", "Our DFT code, HSE06 single point (72 atoms, 6 k-points, cell with vacuum): 3.4 h on 32 vCPUs (Intel Xeon).", "Together these used 164 vCPU-hours.", "These runs were for 5 cuts of its faces together."]}}